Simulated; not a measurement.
{"formula": "KPuF6", "space_group": "P-31c", "property": "magnetic ground state among collinear orders", "method": {"name": "r²SCAN+U (U = 1 eV on Pu)", "program": "dft", "known_error": "Our tests don't give its error for the magnetic order of a compound of Np or Pu, and it can choose the wrong order, or give one to a crystal that really has none."}, "notes": ["The moments are spins alone, and a site's is that within a sphere whose radius is about 0.4 of its atom's shortest bond.", "The values with spin–orbit coupling rest on a further run, with no atom moved and the spins started along c. All the others leave it out. A small change in an actinide's spin doesn't show that the coupling matters little.", "The moments on plutonium are the spins alone, without the orbital moment, which opposes the spin and is usually as large or larger. The real moments on plutonium, and their order, may be quite different, or they may vanish."], "caution": "Some of these results are doubtful; see the notes after them.", "values": {"magnetic_order": "ferromagnetic", "kind_of_order_is_decided_in_this_method": false, "net_moment_μB_per_formula_unit": 3.0, "magnetisation_T": 0.22, "site_moments_μB": {"Pu": 2.68}, "with_spin_orbit": {"sizes_of_spin_moments_μB": {"Pu": 2.51}, "net_spin_moment_μB_per_formula_unit": 2.85}, "without_it_on_the_same_k_points": {"sizes_of_spin_moments_μB": {"Pu": 2.68}, "net_spin_moment_μB_per_formula_unit": 3.0}}, "structure": {"cell": {"a": 5.451, "c": 12.248}, "sites": [["K", "2c", "1/3", "2/3", 0.25], ["Pu", "2b", 0, 0, 0], ["F", "12i", 0.0005, 0.3046, 0.1003]], "relaxed_in": "r²SCAN+U (U = 1 eV on Pu)", "starting_structure": "a calculated one from the Alexandria database"}, "ground_state": {"method": "r²SCAN+U", "program": "dft", "energy_above_hull_meV_per_atom": 0}, "notes_on_the_results": {"notes": ["The lowest orders that were compared lie within 1 meV per magnetic atom of each other, so in this method the crystal would order only below about 10 K, if at all, unless other pairs of spins couple more strongly.", "The magnetic order is undecided, since the lowest states are too close to rank with confidence. One of them has opposed spins and no net moment, and the values are for another.", "This is the lowest state found from 12 collinear starts. With the full k-points, and relaxed only where that promised a gain, the best other state, in which the share of Pu–Pu pairs that are opposed is none at 5.45 Å and all at 6.12 Å, lies within 0.1 meV per Pu of it. An order that turns over less often, as with two layers up and two down, or unevenly, as with one spin in four, lies closer to parallel spins, at 0.0 meV per Pu with the full k-points, but isn't counted as the best other state.", "The electrons with a U may settle in several states, and this is the lowest that a search found in this cell."]}}